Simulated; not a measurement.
{"formula": "ScZrFeCo", "space_group": "P4mm", "property": "magnetic ground state among collinear orders", "method": {"name": "r²SCAN", "program": "dft", "known_error": "On metals of V to Ni other than oxides and halides in our tests, it told rightly whether a magnet has a net moment or is an antiferromagnet in 82 of 96, made strong magnets' net moments 14% too large on average, and gave moments to 13 of 22 that have no magnetic order. Its competing phases and elements may have used any of our builds. Put on one zero, their energies agreed within 0.13 meV per atom in nine of ten, but about one magnetic run in fifty ended in another state."}, "notes": ["The moments are spins alone, and a site's is that within a sphere whose radius is about 0.4 of its atom's shortest bond.", "The polarisation is averaged over about 0.1 eV, and is negative since it favours the spin of the negative moments.", "Moments that are too large can reverse the polarisation's sign, as they do in iron.", "r²SCAN puts the magnetic metals Cr, Fe and Co too low in energy beside many of their compounds, so one that has been made can seem unstable, most of all where that element is among its competing phases.", "In our tests r²SCAN made most magnetic metals' net moments too large, a few by over half. A weak moment can be several times too large, and even a large one may not be real."], "caution": "Some of these results are doubtful; see the notes after them.", "values": {"magnetic_order": "ferrimagnetic", "kind_of_order_is_decided_in_this_method": true, "net_moment_μB_per_formula_unit": 0.04, "magnetisation_T": 0.008, "site_moments_μB": {"Sc": -0.05, "Zr": -0.1, "Fe": 1.47, "Co": -1.29}, "spin_polarisation_at_fermi_level_percent": -39, "list_of_orders": [{"order": "the ground state's order (spins opposed in all of the Co–Fe pairs at 3.04 Å, none of the Fe–Fe pairs at 3.19 Å and all of the Co–Fe pairs at 3.23 Å)", "energy_meV_per_magnetic_atom": 0}, {"order": "spins opposed in none of the Co–Fe pairs at 3.04 Å, half of the Fe–Fe pairs at 3.19 Å and none of the Co–Fe pairs at 3.23 Å", "energy_meV_per_magnetic_atom": 22}, {"order": "spins opposed in all of the Co–Fe pairs at 3.04 Å, none of the Fe–Fe pairs at 3.19 Å and none of the Co–Fe pairs at 3.23 Å", "energy_meV_per_magnetic_atom": 26}]}, "structure": {"cell": {"a": 3.189, "c": 6.274}, "sites": [["Sc", "1a", 0, 0, 0], ["Zr", "1a", 0, 0, 0.4937], ["Fe", "1b", 0.5, 0.5, 0.2578], ["Co", "1b", 0.5, 0.5, 0.7426]], "relaxed_in": "r²SCAN", "starting_structure": "a calculated one from the Alexandria database"}, "ground_state": {"method": "r²SCAN", "program": "dft", "energy_above_hull_meV_per_atom": 104}, "notes_on_the_results": {"notes": ["By their coarse meshes of k-points, the list's energies can be several meV off.", "Spins are opposed in all of the Co–Fe pairs at 3.04 Å and in none of the Co–Co pairs at 3.19 Å.", "This is the lowest state found from 18 collinear starts. The list's distances and energies, per Fe or Co atom, are from rougher runs with fewer k-points, on the structure relaxed from parallel spins. With the two compared states relaxed and with the full k-points, this state lies 33 meV per Fe or Co atom below parallel spins. The list leaves out further states, from +60 up."]}}